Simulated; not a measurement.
{"formula": "Ga2Al2As2O9", "space_group": "Pbam", "property": "point defect", "of": {"defect": "interstitial H"}, "method": {"name": "HSE06 supercell at one k-point, with the atoms held where r²SCAN left them after a search in PBEsol, and corrected for its size", "program": "VASP 6.6.1, with our DFT code for the band gap and the permittivities, and pydefect 0.10.1 for the correction", "known_error": "Hydrogen's levels were 0.09 eV from measured ones on average in eight semiconductors, though in wide gaps it came out deep where a shallow state is also seen."}, "notes": ["Charges from +1 to −1 were calculated, in a supercell of 60 atoms whose images lie 9.6 Å apart. There, at one mean-value k-point, away from Γ, VASP relaxed twelve defect structures with PBEsol, and then, with r²SCAN, the best at each charge that the defect held. A relaxation stops, often at its first step in the second functional, once it is predicted to gain under 4 meV more in the first or 8 meV in the second, and that gain is counted. One that runs out of steps may have up to 50 meV left. The size correction (after Kumagai and Oba) uses a static permittivity of 10.0 to 11.3 by axis.", "Only its likeliest places were calculated, so a lower one may have been missed. Only the nearest neighbours are listed, so longer bonds may be left out.", "The remaining notes are on the crystal's structure and ground state.", "The gap in r²SCAN is typically 20 to 30% too narrow, by our tests."], "caution": "Some of these results are doubtful; see the notes after them.", "values": {"host_band_gap_eV": 5.0, "stable_charges": [1, -1], "transition_levels": [{"charges": "+1/-1", "above_valence_band_eV": 3.7, "below_conduction_band_eV": 1.29}]}, "structure": {"cell": {"a": 7.787, "b": 7.935, "c": 5.645}, "sites": [["Ga", "4g", 0.1559, 0.3376, 0], ["Al", "4e", 0, 0, 0.245], ["As", "4h", 0.1892, 0.6851, 0.5], ["O", "2c", 0, 0.5, 0], ["O", "4g", 0.1177, 0.8988, 0], ["O", "4h", 0.1354, 0.9082, 0.5], ["O", "8i", 0.1501, 0.1942, 0.2664]], "relaxed_in": "r²SCAN", "starting_structure": "a guess, made by putting other elements into another crystal's structure, and relaxing or resizing it with learned potentials"}, "ground_state": {"method": "r²SCAN", "program": "our DFT code", "energy_above_hull_meV_per_atom": 0, "magnetic_order": "none"}, "notes_on_the_results": {"notes": ["VASP then ran HSE06 on four of the defect's structures and on the perfect cell, with the atoms held. Those are the states that were stable in r²SCAN or might become so, and the hybrid hasn't tested any other charge. The valence-band top is the perfect cell's highest level, moved by r²SCAN's step from its k-point to the true top, and the gap of 5.0 eV is HSE06's by our DFT code.", "As the Fermi level rises through the gap, the defect's charge goes from +1 to −1. (+1/−1) lies 3.70 eV above the valence-band top and 1.29 eV below the conduction-band bottom. It takes more than one electron at once (negative U), and there the charge 0 lies 0.79 eV higher.", "Counting from the valence-band top, the study from r²SCAN's energies, in the same gap, has (+1/−1) at 3.55 eV.", "At a charge of +1, it has 1 O at 0.99 Å. At a charge of −1, it has 1 Ga at 1.62 Å, and one O atom has moved 0.9 Å away from it.", "HSE06 often makes so wide a gap too narrow, by a few tenths of an eV or, in the widest, by over 2 eV, so levels may lie further from one edge or both than is given, and one just inside the true gap may be missed."]}, "run_times": {"this_property": ["Our DFT code, r²SCAN single point (30 atoms, 24 k-points): 20 s on 4 vCPUs (Intel Xeon).", "Our DFT code, HSE06 single point with band energies (30 atoms, 16 k-points, bands at 2 k-points): 2.4 min on 16 vCPUs (Intel Xeon).", "Our DFT code, r²SCAN single point with band energies (30 atoms, 54 k-points, bands at 4 k-points): 34 s on 4 vCPUs (Intel Xeon).", "Our DFT code, r²SCAN DFPT Γ-point phonons, permittivity and Born charges with their ground state (30 atoms, 24 k-points, further k-points of its own for the field's response): 80 s on 16 vCPUs (Intel Xeon).", "pydefect, finite-size charge corrections, 22 runs: 2 to 3 s each on 4 vCPUs, summing to 52 s.", "Its runs, timed or not, include those on the perfect crystal, and the semilocal search for the defect's structures."]}}